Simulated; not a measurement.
{"pair": "Ge–W", "atomic_numbers": [32, 74], "series": ["Short-range repulsion between Ge and another atom", "Short-range repulsion between W and another atom"], "about": "The energy of two neutral atoms as they're pushed together, over that of the separate atoms in the same method. It sets how an ion scatters and slows in plasma etching, sputtering and implantation. Each value is that of the lowest electronic state found with the nuclei at rest. A real collision can be too fast to stay in that state, and can eject electrons, and in a solid the neighbours change the last few eV.", "method": "All-electron calculations in PySCF, spin-unrestricted, with scalar relativity (spin-free X2C), Gaussian nuclei, density fitting and no spin–orbit coupling. The basis is Dyall's uncontracted all-electron triple-zeta one, to which we added even-tempered diffuse functions, and d and f functions in its gaps. It has no counterpoise correction. Of the functionals, r²SCAN is the main one, and only ωB97M-V has a term for dispersion.", "search": "At each distance r²SCAN searched the spins and the numbers of filled σ, π, δ and φ orbitals, in the like double-zeta basis, with real orbitals and the symmetry C2v. It moved one electron at a time, tried the neighbouring distances' configurations and orbitals, and tried opposite spins on the two atoms. The other methods ranked up to twelve of its configurations within 2 eV of its lowest, in that basis. Its own lowest few and each of theirs were then run in the triple-zeta basis, where each method gives its lowest. They all start from r²SCAN's orbitals, so they can miss a state that it puts higher or lacks, as where Hartree–Fock would part the two spins further, or slide into another of the same symmetry. No solution's stability was tested, so one may be a saddle point, and too high. For each free atom, up to eight within 2 eV were run in every method. A d-block atom was also run from every high-spin filling of its s and d orbitals, and of their hybrids. Under about 100 eV, Hartree–Fock then made a like search of its own for the pair, and gives the lower of its two results. MP2 and CCSD(T) weren't run on that search's states.", "correlated_methods": "CCSD(T) is unrestricted MP2 in the triple-zeta basis, plus the difference between CCSD(T) and MP2 in the double-zeta one, without its highest empty orbitals. For the pair it's the lowest over the configurations that are lowest in r²SCAN, ωB97M-V or MP2. A run with an amplitude over 0.6 has broken down, and isn't counted, for the pair or for an atom. CCSD(T) also needs the same Hartree–Fock determinant in both bases. So under 100 eV it isn't given where a jump in the difference between their MP2 correlation energies suggests otherwise, as at about 0.2% of points. MP2 and CCSD(T) correlate the outer 40 of the 106 electrons, and are given only at distances where a gap still lies between those and the rest. In MP2 tests of four heavy pairs that freeze shallow shells, that raised the repulsion by up to 4% at 20 to 110 eV, and by up to 16% at a few eV.", "formulas": "ZBL, Kr–C and Molière aren't calculations of this pair. They're the general screened Coulomb formulas that simulators of sputtering and implantation use, with the last two on Firsov's screening length, as in SDTrimSP's manual (Mutzke et al., report IPP 2019-02).", "numerical_checks": "A sample of 89 pairs was searched again, about twice as widely. Atoms with open d shells are the hardest to search, and there is one such atom in 39 of those pairs, and two in 14. Of the sample's 1845 distances, the second search was over 0.05 eV lower at 5 (at worst by 0.08 eV, for Mg–La at 2.2 Å, or 4% of its energy of 2.11 eV), and the first at 4 (at worst by 0.12 eV, for Br–Zr at 2 Å, or 7.1% of its energy of -1.67 eV). At 24 test geometries of 12 pairs, a much finer grid, exact integrals on the same density, and dropping fewer nearly dependent functions each moved r²SCAN's repulsion by at most 0.004 eV, and at most 0.7%.", "lab_check": "This sort of pair hasn't been checked against measurements, which we have only for pairs of noble gases. Pairs of noble gases missed our check against 26 curves of 14 pairs, which were fitted to the scattering of fast beams between 1954 and 1974, and mostly come from one review (Leonas, Sov. Phys. Usp. 15, 266 (1973)). At the middles of those curves, from 0.4 to 78 eV, r²SCAN's closest approach is off by a mean 5.4% (the mark was 5%, the signed mean is +3.7% and the worst 13%), CCSD(T)'s by 5.4% and the ZBL formula's by 9.7%. In its changes between pairs, of a mean 0.61 Å, r²SCAN is off by 21% (the mark was a third), with the right sign in 219 of the 222 over 0.1 Å.", "doubts": ["All the methods lack spin–orbit coupling, which is strong in W. In rough tests of six pairs with W, Pt, Pb or Bi (smeared r²SCAN without spin, in the double-zeta basis), it raised the repulsion by 8 to 48% at 2 to 5 eV, and moved it by up to 5% near 35 eV, and by at most 0.6% over 200 eV. So the last few eV are probably too low, and the free atom's spin needn't be the real one's.", "Some of these results are doubtful; see the notes after them."], "free_atoms_in_r²SCAN": {"Ge": {"spin": 2, "highest_filled_level_eV": -4.69}, "W": {"spin": 6, "highest_filled_level_eV": -4.3}}, "energies_eV": [{"distance_Å": 0.35, "r²SCAN": 8196.0, "LDA": 8178.3, "PBE0": 8191.0, "ωB97M-V": 8194.7, "Hartree–Fock": 8196.2, "ZBL": 9104.2, "Kr–C": 8307.0, "Molière": 9403.5}, {"distance_Å": 0.4, "r²SCAN": 5552.0, "LDA": 5538.0, "PBE0": 5548.6, "ωB97M-V": 5551.6, "Hartree–Fock": 5553.2, "ZBL": 6279.8, "Kr–C": 5684.6, "Molière": 6730.0}, {"distance_Å": 0.45, "r²SCAN": 3897.0, "LDA": 3885.5, "PBE0": 3894.8, "ωB97M-V": 3897.4, "Hartree–Fock": 3899.9, "ZBL": 4453.9, "Kr–C": 3994.6, "Molière": 4919.6}, {"distance_Å": 0.5, "r²SCAN": 2802.0, "LDA": 2792.0, "PBE0": 2800.6, "ωB97M-V": 2802.8, "Hartree–Fock": 2806.7, "ZBL": 3231.0, "Kr–C": 2869.4, "Molière": 3652.5}, {"distance_Å": 0.6, "r²SCAN": 1479.6, "LDA": 1472.3, "PBE0": 1479.1, "ωB97M-V": 1480.5, "Hartree–Fock": 1484.5, "ZBL": 1792.0, "Kr–C": 1560.2, "Molière": 2081.0}, {"distance_Å": 0.7, "r²SCAN": 808.7, "LDA": 803.4, "PBE0": 808.6, "ωB97M-V": 809.3, "Hartree–Fock": 812.5, "ZBL": 1047.6, "Kr–C": 894.6, "Molière": 1222.5}, {"distance_Å": 0.8, "r²SCAN": 469.3, "LDA": 464.8, "PBE0": 469.4, "ωB97M-V": 469.7, "Hartree–Fock": 473.4, "ZBL": 636.9, "Kr–C": 533.0, "Molière": 733.8}, {"distance_Å": 0.9, "r²SCAN": 285.2, "LDA": 281.1, "PBE0": 285.4, "ωB97M-V": 285.5, "Hartree–Fock": 290.2, "MP2": 282.9, "CCSD(T)": 284.5, "ZBL": 399.4, "Kr–C": 326.6, "Molière": 447.5}, {"distance_Å": 1.0, "r²SCAN": 177.9, "LDA": 174.1, "PBE0": 178.1, "ωB97M-V": 178.1, "Hartree–Fock": 183.4, "MP2": 176.0, "CCSD(T)": 177.6, "ZBL": 257.1, "Kr–C": 204.2, "Molière": 276.4}, {"distance_Å": 1.1, "r²SCAN": 112.2, "LDA": 109.1, "PBE0": 112.7, "ωB97M-V": 112.8, "Hartree–Fock": 117.7, "MP2": 111.0, "CCSD(T)": 112.3, "ZBL": 169.2, "Kr–C": 129.7, "Molière": 172.4}, {"distance_Å": 1.2, "r²SCAN": 71.44, "LDA": 68.63, "PBE0": 71.9, "ωB97M-V": 71.95, "Hartree–Fock": 76.9, "MP2": 70.43, "CCSD(T)": 71.58, "ZBL": 113.7, "Kr–C": 83.36, "Molière": 108.5}, {"distance_Å": 1.3, "r²SCAN": 45.51, "LDA": 42.97, "PBE0": 46.0, "ωB97M-V": 45.85, "Hartree–Fock": 50.12, "MP2": 44.57, "CCSD(T)": 45.52, "ZBL": 77.77, "Kr–C": 54.07, "Molière": 68.71}, {"distance_Å": 1.4, "r²SCAN": 28.28, "LDA": 26.35, "PBE0": 28.77, "ωB97M-V": 28.9, "Hartree–Fock": 32.62, "MP2": 27.63, "CCSD(T)": 28.53, "ZBL": 54.1, "Kr–C": 35.33, "Molière": 43.78}, {"distance_Å": 1.5, "r²SCAN": 17.07, "LDA": 15.29, "PBE0": 17.51, "ωB97M-V": 17.66, "Hartree–Fock": 21.26, "MP2": 16.58, "CCSD(T)": 17.31, "ZBL": 38.22, "Kr–C": 23.22, "Molière": 28.04}, {"distance_Å": 1.6, "r²SCAN": 9.742, "LDA": 8.076, "PBE0": 10.14, "ωB97M-V": 10.3, "Hartree–Fock": 13.78, "MP2": 9.413, "CCSD(T)": 9.962, "ZBL": 27.37, "Kr–C": 15.34, "Molière": 18.04}, {"distance_Å": 1.8, "r²SCAN": 1.85, "LDA": 0.361, "PBE0": 2.172, "ωB97M-V": 2.368, "Hartree–Fock": 5.509, "MP2": 1.745, "CCSD(T)": 2.028, "ZBL": 14.55, "Kr–C": 6.779, "Molière": 7.552}, {"distance_Å": 2.0, "r²SCAN": -1.238, "LDA": -2.8, "PBE0": -0.955, "ωB97M-V": -0.9, "Hartree–Fock": 1.851, "MP2": -1.721, "CCSD(T)": -1.429, "ZBL": 8.042, "Kr–C": 3.035, "Molière": 3.201}, {"distance_Å": 2.2, "r²SCAN": -2.406, "LDA": -3.757, "PBE0": -2.214, "ωB97M-V": -2.081, "Hartree–Fock": 0.294, "MP2": -2.954, "CCSD(T)": -2.604, "ZBL": 4.581, "Kr–C": 1.373, "Molière": 1.37}], "closest_approach": {"about": "The turning point of a head-on collision with that energy in the centre-of-mass frame, by interpolating each method's energies.", "values": [{"energy_eV": 1, "distance_Å": {"r²SCAN": 1.839, "LDA": 1.774, "PBE0": 1.856, "ωB97M-V": 1.863, "Hartree–Fock": 2.079, "MP2": 1.831, "CCSD(T)": 1.843, "ZBL": 2.779, "Kr–C": 2.281, "Molière": 2.275}, "formulas'_errors_in_%_of_r²SCAN's_distance": {"ZBL": 51.1, "Kr–C": 24.0, "Molière": 23.7}, "of_the_methods_but_Hartree–Fock": {"spread_in_%_of_r²SCAN's_distance": 4.8, "against_ZBL": "all stop the atoms closer together"}}, {"energy_eV": 3, "distance_Å": {"r²SCAN": 1.756, "LDA": 1.71, "PBE0": 1.768, "ωB97M-V": 1.775, "Hartree–Fock": 1.92, "MP2": 1.754, "CCSD(T)": 1.764, "ZBL": 2.356, "Kr–C": 2.003, "Molière": 2.015}, "formulas'_errors_in_%_of_r²SCAN's_distance": {"ZBL": 34.2, "Kr–C": 14.1, "Molière": 14.8}, "of_the_methods_but_Hartree–Fock": {"spread_in_%_of_r²SCAN's_distance": 3.7, "against_ZBL": "all stop the atoms closer together"}}, {"energy_eV": 10, "distance_Å": {"r²SCAN": 1.596, "LDA": 1.569, "PBE0": 1.602, "ωB97M-V": 1.605, "Hartree–Fock": 1.672, "MP2": 1.59, "CCSD(T)": 1.599, "ZBL": 1.925, "Kr–C": 1.704, "Molière": 1.735}, "formulas'_errors_in_%_of_r²SCAN's_distance": {"ZBL": 20.7, "Kr–C": 6.8, "Molière": 8.7}, "of_the_methods_but_Hartree–Fock": {"spread_in_%_of_r²SCAN's_distance": 2.3, "against_ZBL": "all stop the atoms closer together"}}, {"energy_eV": 30, "distance_Å": {"r²SCAN": 1.388, "LDA": 1.374, "PBE0": 1.391, "ωB97M-V": 1.392, "Hartree–Fock": 1.42, "MP2": 1.383, "CCSD(T)": 1.389, "ZBL": 1.572, "Kr–C": 1.439, "Molière": 1.485}, "formulas'_errors_in_%_of_r²SCAN's_distance": {"ZBL": 13.3, "Kr–C": 3.7, "Molière": 7.0}, "of_the_methods_but_Hartree–Fock": {"spread_in_%_of_r²SCAN's_distance": 1.3, "against_ZBL": "all stop the atoms closer together"}}, {"energy_eV": 100, "distance_Å": {"r²SCAN": 1.125, "LDA": 1.119, "PBE0": 1.126, "ωB97M-V": 1.127, "Hartree–Fock": 1.138, "MP2": 1.123, "CCSD(T)": 1.126, "ZBL": 1.233, "Kr–C": 1.159, "Molière": 1.218}, "formulas'_errors_in_%_of_r²SCAN's_distance": {"ZBL": 9.6, "Kr–C": 2.9, "Molière": 8.2}, "of_the_methods_but_Hartree–Fock": {"spread_in_%_of_r²SCAN's_distance": 0.7, "against_ZBL": "all stop the atoms closer together"}}, {"energy_eV": 300, "distance_Å": {"r²SCAN": 0.89, "LDA": 0.887, "PBE0": 0.89, "ωB97M-V": 0.89, "Hartree–Fock": 0.893, "ZBL": 0.964, "Kr–C": 0.918, "Molière": 0.983}, "formulas'_errors_in_%_of_r²SCAN's_distance": {"ZBL": 8.4, "Kr–C": 3.2, "Molière": 10.5}, "of_the_methods_but_Hartree–Fock": {"spread_in_%_of_r²SCAN's_distance": 0.3, "against_ZBL": "all stop the atoms closer together"}}, {"energy_eV": 1000, "distance_Å": {"r²SCAN": 0.664, "LDA": 0.663, "PBE0": 0.664, "ωB97M-V": 0.664, "Hartree–Fock": 0.664, "ZBL": 0.709, "Kr–C": 0.679, "Molière": 0.739}, "formulas'_errors_in_%_of_r²SCAN's_distance": {"ZBL": 6.8, "Kr–C": 2.3, "Molière": 11.3}, "of_the_methods_but_Hartree–Fock": {"spread_in_%_of_r²SCAN's_distance": 0.2, "against_ZBL": "all stop the atoms closer together"}}, {"energy_eV": 3000, "distance_Å": {"r²SCAN": 0.4896, "LDA": 0.4891, "PBE0": 0.4895, "ωB97M-V": 0.4896, "Hartree–Fock": 0.4898, "ZBL": 0.512, "Kr–C": 0.4931, "Molière": 0.534}, "formulas'_errors_in_%_of_r²SCAN's_distance": {"ZBL": 4.6, "Kr–C": 0.7, "Molière": 9.1}, "of_the_methods_but_Hartree–Fock": {"spread_in_%_of_r²SCAN's_distance": 0.1, "against_ZBL": "all stop the atoms closer together"}}]}, "momentum_transfer_cross_section": {"about": "The classical scattering integral of 1 − cos θ over the impact area, at that energy in the centre-of-mass frame, by our own quadrature. A calculated curve counts only where it's positive, so the pair's attraction is left out. The nuclear stopping is the energy that the moving atom loses to one at rest, integrated over the impact area, and so is that area times half its loss in a head-on collision. It's for the elements' mean masses, and leaves out electronic stopping.", "values": [{"energy_eV": 100, "area_Å²": {"r²SCAN": 4.59, "LDA": 4.53, "PBE0": 4.6, "ωB97M-V": 4.59, "Hartree–Fock": 4.69, "MP2": 4.56, "CCSD(T)": 4.59, "ZBL": 5.52, "Kr–C": 4.81, "Molière": 5.24}, "formulas'_errors_in_%_of_r²SCAN's_area": {"ZBL": 20.3, "Kr–C": 4.8, "Molière": 14.3}, "nuclear_stopping": {"Ge on W": {"energy_in_the_laboratory_eV": 140, "eV_Å²": {"r²SCAN": 260.0, "ZBL": 312.0}}, "W on Ge": {"energy_in_the_laboratory_eV": 353, "eV_Å²": {"r²SCAN": 657.0, "ZBL": 791.0}}}}, {"energy_eV": 300, "area_Å²": {"r²SCAN": 2.94, "LDA": 2.92, "PBE0": 2.94, "ωB97M-V": 2.94, "Hartree–Fock": 2.97, "ZBL": 3.44, "Kr–C": 3.1, "Molière": 3.51}, "formulas'_errors_in_%_of_r²SCAN's_area": {"ZBL": 17.1, "Kr–C": 5.5, "Molière": 19.3}, "nuclear_stopping": {"Ge on W": {"energy_in_the_laboratory_eV": 419, "eV_Å²": {"r²SCAN": 499.0, "ZBL": 585.0}}, "W on Ge": {"energy_in_the_laboratory_eV": 1059, "eV_Å²": {"r²SCAN": 1260.0, "ZBL": 1480.0}}}}, {"energy_eV": 1000, "area_Å²": {"r²SCAN": 1.66, "LDA": 1.66, "PBE0": 1.66, "ωB97M-V": 1.67, "Hartree–Fock": 1.67, "ZBL": 1.92, "Kr–C": 1.76, "Molière": 2.07}, "formulas'_errors_in_%_of_r²SCAN's_area": {"ZBL": 15.4, "Kr–C": 5.8, "Molière": 24.1}, "nuclear_stopping": {"Ge on W": {"energy_in_the_laboratory_eV": 1395, "eV_Å²": {"r²SCAN": 943.0, "ZBL": 1090.0}}, "W on Ge": {"energy_in_the_laboratory_eV": 3531, "eV_Å²": {"r²SCAN": 2390.0, "ZBL": 2760.0}}}}, {"energy_eV": 3000, "area_Å²": {"r²SCAN": 0.939, "LDA": 0.937, "PBE0": 0.938, "ωB97M-V": 0.939, "Hartree–Fock": 0.939, "ZBL": 1.04, "Kr–C": 0.963, "Molière": 1.14}, "formulas'_errors_in_%_of_r²SCAN's_area": {"ZBL": 11.0, "Kr–C": 2.6, "Molière": 21.7}, "nuclear_stopping": {"Ge on W": {"energy_in_the_laboratory_eV": 4185, "eV_Å²": {"r²SCAN": 1590.0, "ZBL": 1770.0}}, "W on Ge": {"energy_in_the_laboratory_eV": 10594, "eV_Å²": {"r²SCAN": 4040.0, "ZBL": 4480.0}}}}]}, "electronic_states": {"about": "In r²SCAN. The screening is the energy as a share of the bare nuclei's repulsion. The spin is the excess of electrons with one spin over those with the other, or 2S. Where S² is well over S(S + 1), the determinant mixes several spin states, and its spin needn't be the true ground state's. Other methods' spins are given where their lowest configuration's differs. A dipole is positive if the second atom's end is. The next configuration's energy is over the lowest's, and is given only where one that was run lies within 1 eV. It has to differ in its numbers of σ, π, δ or φ electrons, or of doubly filled orbitals.", "values": [{"distance_Å": 0.35, "screening": 0.0841, "electrons": "38 σ, 44 π, 20 δ, 4 φ", "spin": 0, "S²": 0.0, "highest_filled_level_eV": -5.68, "dipole_D": -1.92, "starts_tried": 4}, {"distance_Å": 0.4, "screening": 0.0651, "electrons": "38 σ, 44 π, 20 δ, 4 φ", "spin": 0, "S²": 0.0, "highest_filled_level_eV": -5.27, "dipole_D": -0.86, "starts_tried": 5}, {"distance_Å": 0.45, "screening": 0.0514, "electrons": "38 σ, 44 π, 20 δ, 4 φ", "spin": 0, "S²": 0.0, "highest_filled_level_eV": -5.2, "dipole_D": 0.19, "starts_tried": 5}, {"distance_Å": 0.5, "screening": 0.0411, "electrons": "38 σ, 44 π, 20 δ, 4 φ", "spin": 0, "S²": 0.0, "highest_filled_level_eV": -5.13, "dipole_D": 2.13, "starts_tried": 5}, {"distance_Å": 0.6, "screening": 0.026, "electrons": "38 σ, 44 π, 20 δ, 4 φ", "spin": 0, "S²": 0.0, "highest_filled_level_eV": -5.59, "dipole_D": 5.65, "starts_tried": 8}, {"distance_Å": 0.7, "screening": 0.0166, "electrons": "38 σ, 44 π, 20 δ, 4 φ", "spin": 0, "S²": 0.0, "highest_filled_level_eV": -5.58, "dipole_D": 4.56, "starts_tried": 11}, {"distance_Å": 0.8, "screening": 0.011, "electrons": "38 σ, 44 π, 20 δ, 4 φ", "spin": 0, "S²": 0.0, "highest_filled_level_eV": -5.2, "dipole_D": 4.16, "starts_tried": 11}, {"distance_Å": 0.9, "screening": 0.00753, "electrons": "38 σ, 44 π, 20 δ, 4 φ", "spin": 0, "S²": 0.0, "highest_filled_level_eV": -4.46, "dipole_D": 3.87, "next_configuration_eV": 0.95, "starts_tried": 15}, {"distance_Å": 1.0, "screening": 0.00522, "electrons": "38 σ, 44 π, 20 δ, 4 φ", "spin": 0, "S²": 0.0, "highest_filled_level_eV": -3.85, "dipole_D": 3.5, "spin_in_other_methods": {"Hartree–Fock": 2}, "next_configuration_eV": 0.12, "starts_tried": 17}, {"distance_Å": 1.1, "screening": 0.00362, "electrons": "39 σ, 44 π, 19 δ, 4 φ", "spin": 2, "S²": 2.01, "highest_filled_level_eV": -4.72, "dipole_D": 1.2, "spin_in_other_methods": {"MP2": 0}, "next_configuration_eV": 0.63, "starts_tried": 17}, {"distance_Å": 1.2, "screening": 0.00251, "electrons": "39 σ, 44 π, 19 δ, 4 φ", "spin": 2, "S²": 2.01, "highest_filled_level_eV": -3.97, "dipole_D": 1.27, "next_configuration_eV": 0.4, "starts_tried": 33}, {"distance_Å": 1.3, "screening": 0.00174, "electrons": "40 σ, 44 π, 18 δ, 4 φ", "spin": 2, "S²": 2.61, "highest_filled_level_eV": -4.22, "dipole_D": -0.79, "spin_in_other_methods": {"Hartree–Fock": 4}, "next_configuration_eV": 0.06, "starts_tried": 36}, {"distance_Å": 1.4, "screening": 0.00116, "electrons": "40 σ, 44 π, 18 δ, 4 φ", "spin": 4, "S²": 6.02, "highest_filled_level_eV": -4.28, "dipole_D": 0.1, "starts_tried": 34}, {"distance_Å": 1.5, "screening": 0.000751, "electrons": "40 σ, 44 π, 18 δ, 4 φ", "spin": 4, "S²": 6.03, "highest_filled_level_eV": -4.73, "dipole_D": 0.6, "starts_tried": 34}, {"distance_Å": 1.6, "screening": 0.000457, "electrons": "40 σ, 44 π, 18 δ, 4 φ", "spin": 4, "S²": 6.04, "highest_filled_level_eV": -4.78, "dipole_D": 1.0, "starts_tried": 36}, {"distance_Å": 1.8, "screening": 9.77e-05, "electrons": "40 σ, 44 π, 18 δ, 4 φ", "spin": 4, "S²": 6.07, "highest_filled_level_eV": -4.55, "dipole_D": 1.59, "spin_in_other_methods": {"MP2": 2}, "next_configuration_eV": 0.47, "starts_tried": 36}, {"distance_Å": 2.0, "screening": -7.26e-05, "electrons": "40 σ, 44 π, 18 δ, 4 φ", "spin": 4, "S²": 6.19, "highest_filled_level_eV": -4.59, "dipole_D": 2.0, "spin_in_other_methods": {"LDA": 2, "ωB97M-V": 2, "MP2": 0, "CCSD(T)": 2}, "next_configuration_eV": 0.05, "starts_tried": 36}, {"distance_Å": 2.2, "screening": -0.000155, "electrons": "41 σ, 43 π, 18 δ, 4 φ", "spin": 4, "S²": 6.15, "highest_filled_level_eV": -4.78, "dipole_D": 2.29, "spin_in_other_methods": {"LDA": 2, "MP2": 2, "CCSD(T)": 2}, "next_configuration_eV": 0.19, "starts_tried": 39}]}, "convergence_with_the_basis": [{"distance_Å": 0.5, "r²SCAN_eV": {"double_zeta": 2833.2, "triple_zeta": 2802.0, "quadruple_zeta": 2796.2}, "triple_over_quadruple_in_%": 0.2}, {"distance_Å": 0.9, "r²SCAN_eV": {"double_zeta": 288.8, "triple_zeta": 285.2, "quadruple_zeta": 283.6}, "triple_over_quadruple_in_%": 0.6}, {"distance_Å": 1.4, "r²SCAN_eV": {"double_zeta": 28.47, "triple_zeta": 28.28, "quadruple_zeta": 28.03}, "triple_over_quadruple_in_%": 0.9}, {"distance_Å": 1.8, "r²SCAN_eV": {"double_zeta": 1.906, "triple_zeta": 1.85, "quadruple_zeta": 1.816}, "triple_over_quadruple_in_%": 1.9}], "against_VASP": {"about": "How close VASP's PAW files can come. These are other runs than those above: r²SCAN without spin and with Fermi smearing of 0.3 eV, for the pair and its atoms, so that both codes treat spin and occupations alike. The values are free energies. VASP had its PBE-made files, a cubic box of 11 Å and the stated cutoff. Its error is against PySCF with all electrons, and includes those of its frozen cores, its overlapping spheres, its cutoff and its box, and that of PySCF's basis. The box's reached 3.5% in tests with Cs, at 3 eV. VASP's error is given as a percentage only where the all-electron repulsion is over 3 eV. A null is a run that didn't converge or finish, as VASP's may not where its spheres overlap far.", "values": [{"distance_Å": 1.0, "all_electrons_eV": 175.0, "VASP_eV": {"Ge and W at 400 eV": 68.83, "Ge_d and W_sv at 400 eV": 161.2, "Ge_sv_GW and W_sv_GW at 900 eV": 231.0}, "error_in_%": {"Ge and W at 400 eV": -60.7, "Ge_d and W_sv at 400 eV": -7.9, "Ge_sv_GW and W_sv_GW at 900 eV": 32.0}}, {"distance_Å": 1.1, "all_electrons_eV": 109.6, "VASP_eV": {"Ge and W at 400 eV": 50.34, "Ge_d and W_sv at 400 eV": 99.59, "Ge_sv_GW and W_sv_GW at 900 eV": 135.1}, "error_in_%": {"Ge and W at 400 eV": -54.1, "Ge_d and W_sv at 400 eV": -9.1, "Ge_sv_GW and W_sv_GW at 900 eV": 23.3}}, {"distance_Å": 1.2, "all_electrons_eV": 68.95, "VASP_eV": {"Ge and W at 400 eV": 36.27, "Ge_d and W_sv at 400 eV": 62.08, "Ge_sv_GW and W_sv_GW at 900 eV": 79.26}, "error_in_%": {"Ge and W at 400 eV": -47.4, "Ge_d and W_sv at 400 eV": -10.0, "Ge_sv_GW and W_sv_GW at 900 eV": 14.9}}, {"distance_Å": 1.3, "all_electrons_eV": 43.29, "VASP_eV": {"Ge and W at 400 eV": 25.66, "Ge_d and W_sv at 400 eV": 39.05, "Ge_sv_GW and W_sv_GW at 900 eV": 46.93}, "error_in_%": {"Ge and W at 400 eV": -40.7, "Ge_d and W_sv at 400 eV": -9.8, "Ge_sv_GW and W_sv_GW at 900 eV": 8.4}}, {"distance_Å": 1.4, "all_electrons_eV": 26.73, "VASP_eV": {"Ge and W at 400 eV": 17.52, "Ge_d and W_sv at 400 eV": 24.52, "Ge_sv_GW and W_sv_GW at 900 eV": 27.88}, "error_in_%": {"Ge and W at 400 eV": -34.4, "Ge_d and W_sv at 400 eV": -8.3, "Ge_sv_GW and W_sv_GW at 900 eV": 4.3}}, {"distance_Å": 1.5, "all_electrons_eV": 15.68, "VASP_eV": {"Ge and W at 400 eV": 11.13, "Ge_d and W_sv at 400 eV": 14.9, "Ge_sv_GW and W_sv_GW at 900 eV": 16.08}, "error_in_%": {"Ge and W at 400 eV": -29.0, "Ge_d and W_sv at 400 eV": -5.0, "Ge_sv_GW and W_sv_GW at 900 eV": 2.5}}, {"distance_Å": 1.6, "all_electrons_eV": 8.214, "VASP_eV": {"Ge and W at 400 eV": 6.089, "Ge_d and W_sv at 400 eV": 8.202, "Ge_sv_GW and W_sv_GW at 900 eV": 8.401}, "error_in_%": {"Ge and W at 400 eV": -25.9, "Ge_d and W_sv at 400 eV": -0.2, "Ge_sv_GW and W_sv_GW at 900 eV": 2.3}}, {"distance_Å": 1.8, "all_electrons_eV": -0.049, "VASP_eV": {"Ge and W at 400 eV": -0.506, "Ge_d and W_sv at 400 eV": 0.176, "Ge_sv_GW and W_sv_GW at 900 eV": 0.018}}, {"distance_Å": 2.0, "all_electrons_eV": -3.381, "VASP_eV": {"Ge and W at 400 eV": -3.515, "Ge_d and W_sv at 400 eV": -3.319, "Ge_sv_GW and W_sv_GW at 900 eV": -3.354}}, {"distance_Å": 2.2, "all_electrons_eV": -4.383, "VASP_eV": {"Ge and W at 400 eV": -4.429, "Ge_d and W_sv at 400 eV": -4.362, "Ge_sv_GW and W_sv_GW at 900 eV": -4.372}}, {"distance_Å": 2.4, "all_electrons_eV": -4.321, "VASP_eV": {"Ge and W at 400 eV": -4.329, "Ge_d and W_sv at 400 eV": -4.301, "Ge_sv_GW and W_sv_GW at 900 eV": -4.316}}]}, "notes_on_the_results": {"doubts": ["At 1.3 Å a coupled-cluster amplitude is over 0.25, so one determinant describes the pair poorly, and MP2 and CCSD(T) are less sure there."]}, "run_times": ["a free atom's levels in PySCF, in r²SCAN and then Hartree–Fock, to choose its frozen core, 2 runs (1 atoms): 3 to 18 s each on 16 vCPUs (AMD EPYC).", "all-electron runs of a free atom in PySCF: a search of its configurations in r²SCAN, and then LDA, PBE0, ωB97M-V, Hartree–Fock, MP2 and CCSD(T), 2 runs (1 atoms): 18 to 366 s each on 16 vCPUs (AMD EPYC, Intel Xeon).", "all-electron runs of the pair at each distance in PySCF: a search of its configurations in r²SCAN, and then LDA, PBE0, ωB97M-V, Hartree–Fock, MP2 and CCSD(T) (2 atoms): 6,782 s on 32 vCPUs (AMD EPYC).", "a search of the pair's configurations, in all-electron Hartree–Fock in PySCF (2 atoms): 1,993 s on 32 vCPUs (AMD EPYC).", "all-electron runs of a free atom in PySCF, from each high-spin filling of its s and d orbitals: r²SCAN, LDA, PBE0, ωB97M-V, Hartree–Fock, MP2 and CCSD(T) (1 atoms): 236 s on 16 vCPUs (Intel Xeon).", "all-electron r²SCAN single points without spin in PySCF, of the pair and its atoms (2 atoms): 341 s on 16 vCPUs (AMD EPYC)."]}